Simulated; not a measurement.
{"formula": "HfV2", "space_group": "Fd-3m", "property": "relaxed structure and ground state", "method": {"name": "r²SCAN+D3", "program": "dft", "in_general": "The crystal is relaxed with density functional theory in a plane-wave PAW code, using r²SCAN+D3, with spin. That is r²SCAN, a meta-GGA functional, with the D3(BJ) correction for dispersion forces. DFT starts from a learned potential's guess (PET-MAD or PET-OMat) where that lies near the starting structure, and from the starting structure too where the guess goes far. A few collinear magnetic orders are tried wherever a moment survives, and the relaxation keeps the starting symmetry unless such an order lowers it. All this is at 0 K, for perfectly ordered crystals, without zero-point energy, spin–orbit coupling or a Hubbard U. D3 adds an attraction between pairs of atoms, whose strength goes by their elements and their numbers of neighbours. It is used with Becke–Johnson damping and without its three-body term. D4 has one, but its pair terms differ too, since they depend on charges and have other fitted numbers. In the binding between layers, chains or molecules, that difference outweighed the triples in about half of 38 crystals that we compared. For some elements the pairs' strength can change abruptly with the number of neighbours, which put steps of up to 75 meV per atom in the energies of their measured crystals as we scaled the cells. Such steps turned up with Cr, Mn, Fe, Co, Ni, Ge, Mo, Tc, Ru, Pd, In, Sn, W, Re, Tl and Pb, though seldom with some of them.", "caveats": ["In our tests, without D3, r²SCAN made most magnetic metals' net moments too large, a few by over half. A weak moment can be several times too large, and even a large one may not be real."]}, "notes": ["In our tests, without D3, r²SCAN made most magnetic metals' net moments too large, a few by over half. A weak moment can be several times too large, and even a large one may not be real."], "values": {"volume_Å3_per_atom": 16.31, "density_g_per_cm3": 9.51, "formation_energy_eV_per_atom": 0.058, "band_gap_eV": 0.0, "magnetic_order": "ferrimagnetic", "net_spin_moment_μB_per_formula_unit": 0.79, "largest_atomic_spin_moment_μB": 1.32}, "structure": {"origin_choice": 2, "cell": {"a": 7.316}, "sites": [["Hf", "8a", 0.125, 0.125, 0.125], ["V", "16d", 0.5, 0.5, 0.5]], "relaxed_in": "r²SCAN+D3", "starting_structure": "a measured one from the Crystallography Open Database", "before_relaxation": {"space_group": "Fd-3m", "origin_choice": 2, "cell": {"a": 7.387}, "sites": [["Hf", "8a", 0.125, 0.125, 0.125], ["V", "16d", 0.5, 0.5, 0.5]]}}, "measured": ["Measured at an unlisted temperature: a = 7.387 Å (Rapp and Benediktsson, Physics Letters A 74, 449, 1979; COD 1538991). The relaxed volume is 2.9% smaller."], "notes_on_the_results": {"notes": ["Relaxed HfV₂: space group Fd-3m, 6 atoms in the primitive cell, 16.31 Å³ per atom, 9.51 g/cm³", "Neighbours: Hf has 12 V at 3.03 Å and 4 Hf at 3.17 Å. V has 6 V at 2.59 Å and 6 Hf at 3.03 Å [icosahedron].", "Formation energy: 0.058 eV per atom, from hcp Hf (space group P6_3/mmc) and bcc V (space group Im-3m).", "Magnetism: undecided, since the lowest states are too close to rank with confidence. One has opposed spins and no net moment, and the results here are for another, which is ferrimagnetic, with a net moment of 0.79 μB per formula unit (μ₀M = 0.188 T). Spins are opposed in half of the V–V pairs at 2.59 Å. The moments within atomic spheres, whose radii are about 0.4 of each atom's shortest bond and so grow with it, are Hf 0.04; V 0.79 and −1.32 μB.", "This is the lowest state found from eight collinear starts. On the structure relaxed from parallel spins, rougher runs with fewer k-points give the states these energies in meV per V, by the share of V–V pairs that are opposed: this order (half at 2.58 Å and half at 4.47 Å), −9.9; 2/3 at 2.58 Å and 2/3 at 4.47 Å, −9.1; parallel (0.6 μB on V), 0; 1/4 at 2.58 Å and half at 4.47 Å, +1.4. With each relaxed and with the full k-points, this state lies 11.8 meV per V below parallel spins. The list leaves out further states, from +11.0 up.", "This order strains the crystal by up to 1.3% and shifts atoms by up to 0.02 Å, which is averaged out in the structure above.", "Band gap (r²SCAN+D3): none, so it is a metal. The density of states at the Fermi level, averaged over about 0.1 eV, is 1.68 per eV per atom. Its spin polarisation is 18%, in favour of the minority spin."], "on_the_method": {"caveats": ["Its ground state is ferrimagnetic by opposed spins, unequal in size or number, on sites that are all alike in the starting structure."]}}, "run_times": {"this_calculation": ["r²SCAN+D3 single point, 14 runs: from 7 s (6 atoms, 7×7×7 k-mesh, light settings) to 2.8 min (12 atoms, 216 k-points, spin-polarised, light settings) on 4 vCPUs, summing to 16 min.", "r²SCAN+D3 single point, 2 runs (spin-polarised): 26 s (6 atoms, 1,024 k-points) and 49 s (12 atoms, 512 k-points) on 16 vCPUs (Intel Xeon).", "r²SCAN+D3 relaxation (6 atoms, 7×7×7 k-mesh, spin-polarised, 4 steps): 95 s on 4 vCPUs (Intel Xeon).", "r²SCAN+D3 relaxation, 7 runs (spin-polarised): from 37 s (6 atoms, 432 k-points, 6 steps) to 1.7 min (12 atoms, 196 k-points, 6 steps) on 16 vCPUs, summing to 8.5 min.", "r²SCAN+D3 single point with band energies (6 atoms, 1,024 k-points, bands at 247 k-points, spin-polarised): 26 s on 16 vCPUs (AMD EPYC).", "s-dftd3, D3 dispersion energies at several volumes (6 atoms): 1 s on 4 vCPUs (AMD EPYC).", "Together these used 3.9 vCPU-hours."]}}